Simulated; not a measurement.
{"subject": "A step of wet etching: the Si–As bond of SiH₂(OH)–AsH₂, attacked in water by H₂O₂ with NH₃, as an oxidant, with 3 further water molecules", "context": "The cluster is a free molecule that stands for one site of arsenic-doped silicon, with no lattice to hold it. The etchant is met in the SC-1 clean. Clusters and etchants are crossed systematically, so this needn't be a workable etch, and one step's rate isn't a film's etch rate.", "cluster_smiles": "O[SiH2:1][AsH2:2]", "etchant_smiles": "[OH:3][OH:4].N", "numbered_atoms": "1 is the centre, 2 leaves it, and 3 or an atom like it attacks, and parts from 4. Protons on N, O, S and halogens are free to move, so the names are of the starting forms.", "total_charge": 0, "method": {"search": "A learned potential (OrbMol-v2), with a correction for the solvent that we fitted to DFT, searched at random for the complexes, intermediates and saddles, with protons passing directly or by way of the other molecules. It kept only paths on which the named etchant breaks the named bond, though a water may bind the centre too, and which leave the cluster's other bonds whole. So an attack by another of the molecules, on another bond or on a capping group may be faster. Most of that search ran on a quicker network that we taught to copy the potential, which then refined the lowest. All structures are closed shells, so no path by way of radicals, or of the solid's own electrons and holes, was searched.", "structures_and_vibrations": "B3LYP-D4 in PySCF, in a C-PCM continuum of water with SMD's radii (but at least 2 Å for metals), then converged the lowest candidates, followed each saddle downhill to both its ends by relaxations in short steps, and gave the vibrations, by differences of its forces. Its basis is def2-SVP on H to F, and def2-TZVP on heavier atoms without the main groups' f functions, with diffuse functions on N, chalcogens and halogens. Every structure, vibration and energy here is from DFT or beyond. ", "energies": "Final energies are single points by PySCF, in the def2-TZVPD basis with density fitting, in SMD's continuum of water at 25 °C, with SMD18's radii for Br and I and at least 2 Å for each metal. Elements past Kr have def2's scalar-relativistic core potentials, and there is no other relativity, no spin–orbit coupling and no counterpoise correction. The second continuum is C-PCM, with 1.2 times the van der Waals radii (1.32 Å for H, and at least 2.4 Å for metals) and no surface tensions. The values in a vacuum are on the same structures. There most ions with two or more negative charges don't bind their last electrons, which only the basis holds in. CCSD(T) is a composite estimate of its basis limit in a vacuum, with ωB97M-V's solvation energy added: Hartree–Fock in quadruple zeta, MP2's correlation extrapolated from triple and quadruple zeta (both by PySCF), and Psi4's DLPNO-CCSD(T) less its local MP2 in triple zeta, with its normal cut-offs, but for a tight one on pairs and looser ones on triples. The bases are jun-cc-pV(n+d)Z for H, B to F and Al to Cl, cc-pwCVnZ for the d block, and aug-cc-pwCVnZ less its highest diffuse shell for the heavier p block, with core potentials from Cu on. The d block's outer cores and the heavier p block's d shells are correlated, and other cores are frozen. On 14 small reactions of ours, the local approximation was 0.014 eV (0.6% of their mean size) from canonical CCSD(T) on average, and at most 0.04 eV (3%), and bound every complex a little too weakly.", "charges_and_bond_orders": "Charges, Wiberg's bond orders (both in intrinsic atomic orbitals) and frontier levels are ωB97M-V's in SMD. Atoms are numbered by their lines in that point's own structure, and angles are in degrees.", "free_energies": "A free energy adds to each method's energy the zero-point and thermal terms of a rigid rotor and harmonic oscillator, with Grimme's free-rotor entropy for soft modes, at 1 mol/L. Each state is the lowest arrangement that was found for it, with no symmetry number or entropy of conformers, so values are for one bond. Changes of conformer and of hydrogen bonds, the moves of protons away from an intermediate's centre or within the reactants' and products' complexes, and a metal's uptake of water are all taken to be fast.", "barriers_and_rates": "The barrier is the largest rise in free energy along the path, from the separate reactants, their complex, or any intermediate that is reached before that rise's top. B3LYP-D4, with estimated thermal terms, judges which minima off the path are so reached. But where such a minimum seemed deep enough to raise the barrier, and its way in lay within about 30 kJ/mol of that top, ωB97M-V at 25 °C settles it for all methods. Every method's barrier is along the path that is lowest by ωB97M-V, which needn't be its own lowest. Rates are Eyring's, with no tunnelling or recrossing. The continuum is that of pure water at 25 °C at every temperature, which is a rough stand-in for a hot or concentrated bath, and its own entropy is counted in the energy. Bringing molecules together costs a gas's entropy here, so a barrier from the separate reactants probably grows too fast with temperature, by roughly 15 kJ/mol in 100 K, and these rates give no reliable activation energy."}, "known_errors": "These calculations missed their check against measurements, in every method. On 31 measured rates of molecules in water, ωB97M-V's barriers are 13 kJ/mol (17%) off on average, which is over a hundredfold in rate. It orders 49 of 53 clearly different pairs of molecules' rates rightly, but its differences are about as far off as the measured ones are large. Against 19 etch rates of Si, Ge and their compounds, each taken as one site's barrier, it's 27 kJ/mol (30%) off, and orders only 16 of 21 clear pairs rightly, so it doesn't predict selectivities. Its 22 activation energies are 30 kJ/mol (51%) too low on average. No molecule tested an oxidation, fluoride's attack on Si, or any bond of Si or Ge but Si–O, and nothing tested HfO₂, ZrO₂, a low-k film or any III–V compound but AlN. In our oxidations by peroxides, ωB97M-V is on average 14 kJ/mol (about 12% of the barrier) above CCSD(T) at 100 highest saddles whose O–O is over 1.7 Å, by up to 49, but on average level with it at 292 shorter ones. So a barrier with a long O–O is probably too high, and its choice between two mechanisms with unlike O–O lengths is unreliable. The products' complex is the lowest oxidised form that was found, which may lie further steps beyond the last saddle. In our own tests, three new searches in place of the one, with an earlier and less thorough way of following them up, moved 102 barriers by 4 kJ/mol (6%) on average, 13 of them by over 10, and by at most 26. Converging and vibrating the structures again in a triple-zeta basis on every atom moved 21 smaller cases' barriers by 1.2 kJ/mol (1.4%) on average, and by at most 4. The forces leave out the grid's response. Adding it, on a finer grid, moved 34 structures' free energies by 0.3 kJ/mol on average (0.4% of a typical barrier), and by at most 3.", "separate_reactants": {"about": "The zero of every level is the cluster alone at 1 mol/L, and the etchant together with its waters at 1 mol/L, each in the continuum. That leaves out the coming together of NH₃ and H₂O₂ from a dilute bath, whose free energy is +3 kJ/mol by ωB97M-V at 1 mol/L, from three waters round each.", "cluster": {"centre": "Si2", "centre's_charge": 0.97, "centre's_neighbours": [{"atoms": "Si2–As3", "group": "AsH₂, which leaves", "length_ang": 2.373, "bond_order": 0.99, "charge": -0.09}, {"atoms": "Si2–O1", "group": "OH", "length_ang": 1.666, "bond_order": 0.74, "charge": -0.91, "hydrogen_bonds_accepted": 0, "angle_from_the_leaving_atom": 115}, {"atoms": "Si2–H5", "group": "H", "length_ang": 1.487, "bond_order": 0.89, "charge": -0.18, "angle_from_the_leaving_atom": 108}, {"atoms": "Si2–H6", "group": "H", "length_ang": 1.481, "bond_order": 0.92, "charge": -0.17, "angle_from_the_leaving_atom": 110}], "highest_filled_eV": -9.138, "lowest_empty_eV": 1.042}, "etchant_with_its_waters": {"molecules": "H₂O₂ + NH₃ + 3 H₂O", "highest_filled_eV": -10.094}}, "mechanism": "oxidation in several steps", "lowest_path_found": [{"point": "the reactants' complex", "molecules": "AsSiH₄O⁻ + H₂O₂ + NH₄⁺ + 3 H₂O", "free_energy_at_25_C_kJ_per_mol": {"ωB97M-V": 22.0, "PBE0-D3(BJ)": 14.1, "r²SCAN-D4": 9.3, "LC-ωPBE-D3(BJ)": 20.6, "ωB97M-V in C-PCM": 24.0}, "energy_without_thermal_terms_by_ωB97M-V_kJ_per_mol": -45.0, "centre": "Si2", "centre's_charge": 0.97, "centre's_neighbours": [{"atoms": "Si2–As3", "group": "AsH₂, which leaves", "length_ang": 2.393, "bond_order": 0.94, "charge": -0.14}, {"atoms": "Si2–O1", "group": "O", "length_ang": 1.616, "bond_order": 0.88, "charge": -1.02, "hydrogen_bonds_accepted": 3, "angle_from_the_leaving_atom": 115}, {"atoms": "Si2–H11", "group": "H", "length_ang": 1.495, "bond_order": 0.88, "charge": -0.2, "angle_from_the_leaving_atom": 105}, {"atoms": "Si2–H12", "group": "H", "length_ang": 1.495, "bond_order": 0.88, "charge": -0.2, "angle_from_the_leaving_atom": 105}]}, {"point": "saddle 1", "what": "Between the two ends of its descents, Si2–O4 forms and H18 moves from O4 to N6.", "unstable_mode_per_cm": "785i", "that_mode_mostly_changes": ["O4–H18", "N6–H18"], "free_energy_at_25_C_kJ_per_mol": {"ωB97M-V": 47.1, "PBE0-D3(BJ)": 45.7, "r²SCAN-D4": 37.0, "LC-ωPBE-D3(BJ)": 49.5, "ωB97M-V in C-PCM": 49.2}, "energy_without_thermal_terms_by_ωB97M-V_kJ_per_mol": -10.1, "centre": "Si2", "centre's_charge": 0.96, "centre's_neighbours": [{"atoms": "Si2–As3", "group": "AsH₂, which leaves", "length_ang": 2.389, "bond_order": 0.93, "charge": -0.12}, {"atoms": "Si2–O1", "group": "OH", "length_ang": 1.676, "bond_order": 0.72, "charge": -0.89, "hydrogen_bonds_accepted": 1, "angle_from_the_leaving_atom": 121}, {"atoms": "Si2–O4", "group": "O(O)", "length_ang": 2.344, "bond_order": 0.18, "charge": -0.51, "hydrogen_bonds_accepted": 1, "angle_from_the_leaving_atom": 79}, {"atoms": "Si2–H11", "group": "H", "length_ang": 1.508, "bond_order": 0.84, "charge": -0.24, "angle_from_the_leaving_atom": 98}, {"atoms": "Si2–H12", "group": "H", "length_ang": 1.482, "bond_order": 0.89, "charge": -0.18, "angle_from_the_leaving_atom": 116}], "other_changing_bonds": [{"atoms": "O4–H18", "length_ang": 1.248, "bond_order": 0.4}, {"atoms": "N6–H18", "length_ang": 1.255, "bond_order": 0.47}]}, {"point": "intermediate 1", "what": "an adduct", "molecules": "AsSiH₆O₃⁻ + NH₄⁺ + 3 H₂O", "free_energy_at_25_C_kJ_per_mol": {"ωB97M-V": 31.8, "PBE0-D3(BJ)": 31.9, "r²SCAN-D4": 23.4, "LC-ωPBE-D3(BJ)": 36.0, "ωB97M-V in C-PCM": 27.8}, "energy_without_thermal_terms_by_ωB97M-V_kJ_per_mol": -37.4, "centre": "Si2", "centre's_charge": 1.1, "centre's_neighbours": [{"atoms": "Si2–As3", "group": "AsH₂, which leaves", "length_ang": 2.534, "bond_order": 0.69, "charge": -0.33}, {"atoms": "Si2–O1", "group": "OH", "length_ang": 1.696, "bond_order": 0.68, "charge": -0.9, "hydrogen_bonds_accepted": 1, "angle_from_the_leaving_atom": 89}, {"atoms": "Si2–O4", "group": "O(O)", "length_ang": 1.849, "bond_order": 0.46, "charge": -0.55, "hydrogen_bonds_accepted": 1, "angle_from_the_leaving_atom": 170}, {"atoms": "Si2–H11", "group": "H", "length_ang": 1.5, "bond_order": 0.82, "charge": -0.23, "angle_from_the_leaving_atom": 89}, {"atoms": "Si2–H12", "group": "H", "length_ang": 1.489, "bond_order": 0.85, "charge": -0.22, "angle_from_the_leaving_atom": 95}]}, {"point": "saddle 2", "what": "Between the two ends of its descents, As3–O4 forms, Si2–As3 breaks, O4–O5 breaks and H10 moves from O1 to O5.", "unstable_mode_per_cm": "409i", "that_mode_mostly_changes": ["O4–O5", "As3–O4"], "free_energy_at_25_C_kJ_per_mol": {"ωB97M-V": 57.7, "PBE0-D3(BJ)": 45.6, "r²SCAN-D4": 13.2, "LC-ωPBE-D3(BJ)": 76.1, "ωB97M-V in C-PCM": 57.7}, "energy_without_thermal_terms_by_ωB97M-V_kJ_per_mol": -8.3, "centre": "Si2", "centre's_charge": 1.13, "centre's_neighbours": [{"atoms": "Si2–As3", "group": "AsH₂, which leaves", "length_ang": 2.605, "bond_order": 0.58, "charge": -0.26}, {"atoms": "Si2–O1", "group": "OH", "length_ang": 1.73, "bond_order": 0.6, "charge": -0.91, "hydrogen_bonds_accepted": 1, "angle_from_the_leaving_atom": 167}, {"atoms": "Si2–O4", "group": "O(O)", "length_ang": 1.722, "bond_order": 0.62, "charge": -0.57, "hydrogen_bonds_accepted": 1, "angle_from_the_leaving_atom": 77}, {"atoms": "Si2–H11", "group": "H", "length_ang": 1.486, "bond_order": 0.86, "charge": -0.21, "angle_from_the_leaving_atom": 91}, {"atoms": "Si2–H12", "group": "H", "length_ang": 1.496, "bond_order": 0.84, "charge": -0.23, "angle_from_the_leaving_atom": 83}], "other_changing_bonds": [{"atoms": "As3–O4", "length_ang": 2.773, "bond_order": 0.14}, {"atoms": "O4–O5", "length_ang": 1.631, "bond_order": 0.84}]}, {"point": "the products' complex", "molecules": "AsSiH₄O₂⁻ + NH₄⁺ + 4 H₂O", "free_energy_at_25_C_kJ_per_mol": {"ωB97M-V": -368.9, "PBE0-D3(BJ)": -355.6, "r²SCAN-D4": -364.1, "LC-ωPBE-D3(BJ)": -363.5, "ωB97M-V in C-PCM": -361.2}, "energy_without_thermal_terms_by_ωB97M-V_kJ_per_mol": -430.0, "centre": "Si2", "centre's_charge": 1.33, "centre's_neighbours": [{"atoms": "Si2–As3", "group": "AsH₂(O), which leaves", "length_ang": 3.138, "bond_order": 0, "charge": 0.59}, {"atoms": "Si2–O1", "group": "O", "length_ang": 1.604, "bond_order": 0.9, "charge": -1.04, "hydrogen_bonds_accepted": 3}, {"atoms": "Si2–O5", "group": "O(As)", "length_ang": 1.664, "bond_order": 0.73, "charge": -0.97, "hydrogen_bonds_accepted": 0}, {"atoms": "Si2–H11", "group": "H", "length_ang": 1.495, "bond_order": 0.84, "charge": -0.25}, {"atoms": "Si2–H12", "group": "H", "length_ang": 1.49, "bond_order": 0.85, "charge": -0.23}]}], "barrier": {"at_25_C_kJ_per_mol": {"ωB97M-V": 57.7, "PBE0-D3(BJ)": 45.7, "r²SCAN-D4": 37.0, "LC-ωPBE-D3(BJ)": 76.1, "ωB97M-V in C-PCM": 57.7}, "range_over_the_methods_kJ_per_mol": 39.1, "that_range_as_percent_of_ωB97M-V's_barrier": 68, "by_ωB97M-V_it_runs": "from the separate reactants to saddle 2", "its_parts_by_ωB97M-V_kJ_per_mol": {"energy_in_a_vacuum": 44.2, "the_continuum": -52.5, "zero_point_energy": 10.5, "thermal_enthalpy": -1.4, "minus_T_times_entropy": 56.9}, "the_same_rise_by_the_structures'_B3LYP-D4_kJ_per_mol": 48.0}, "rates": [{"celsius": 25, "barrier_by_ωB97M-V_kJ_per_mol": 57.7, "log10_of_the_rate_per_second_with_1_mol_per_L_of_etchant_with_its_parts_together": {"ωB97M-V": 2.7, "PBE0-D3(BJ)": 4.8, "r²SCAN-D4": 6.3, "LC-ωPBE-D3(BJ)": -0.5, "ωB97M-V in C-PCM": 2.7}}, {"celsius": 80, "barrier_by_ωB97M-V_kJ_per_mol": 68.2, "log10_of_the_rate_per_second_with_1_mol_per_L_of_etchant_with_its_parts_together": {"ωB97M-V": 2.8, "PBE0-D3(BJ)": 4.6, "r²SCAN-D4": 5.8, "LC-ωPBE-D3(BJ)": 0.1, "ωB97M-V in C-PCM": 2.8}}], "other_minima": [{"point": "intermediate 2", "what": "an intermediate with the bond broken and a new group on the centre", "molecules": "SiH₄O₃ + AsH₂⁻ + NH₄⁺ + 3 H₂O", "free_energy_at_25_C_kJ_per_mol": {"ωB97M-V": 29.9, "PBE0-D3(BJ)": 32.7, "r²SCAN-D4": 27.7, "LC-ωPBE-D3(BJ)": 38.4, "ωB97M-V in C-PCM": 21.7}, "energy_without_thermal_terms_by_ωB97M-V_kJ_per_mol": -28.2, "centre": "Si2", "centre's_charge": 1.37, "centre's_neighbours": [{"atoms": "Si2–As3", "group": "AsH₂, which leaves", "length_ang": 4.574, "bond_order": 0, "charge": -0.71}, {"atoms": "Si2–O1", "group": "OH", "length_ang": 1.648, "bond_order": 0.76, "charge": -0.88, "hydrogen_bonds_accepted": 1, "angle_from_the_leaving_atom": 85}, {"atoms": "Si2–O4", "group": "O(O)", "length_ang": 1.685, "bond_order": 0.68, "charge": -0.55, "hydrogen_bonds_accepted": 1, "angle_from_the_leaving_atom": 85}, {"atoms": "Si2–H11", "group": "H", "length_ang": 1.47, "bond_order": 0.9, "charge": -0.17, "angle_from_the_leaving_atom": 36}, {"atoms": "Si2–H12", "group": "H", "length_ang": 1.474, "bond_order": 0.89, "charge": -0.18, "angle_from_the_leaving_atom": 152}]}], "ways_into_side_wells": [{"from": "intermediate 1", "to": "intermediate 2", "point": "saddle 3", "what": "Between the two ends of its descents, Si2–As3 breaks.", "unstable_mode_per_cm": "105i", "that_mode_mostly_changes": ["Si2–As3"], "free_energy_at_25_C_kJ_per_mol": {"ωB97M-V": 54.8, "PBE0-D3(BJ)": 62.1, "r²SCAN-D4": 55.7, "LC-ωPBE-D3(BJ)": 65.8, "ωB97M-V in C-PCM": 49.2}, "energy_without_thermal_terms_by_ωB97M-V_kJ_per_mol": -3.5, "centre": "Si2", "centre's_charge": 1.3, "centre's_neighbours": [{"atoms": "Si2–As3", "group": "AsH₂, which leaves", "length_ang": 3.363, "bond_order": 0.17, "charge": -0.73}, {"atoms": "Si2–O1", "group": "OH", "length_ang": 1.668, "bond_order": 0.72, "charge": -0.88, "hydrogen_bonds_accepted": 1, "angle_from_the_leaving_atom": 160}, {"atoms": "Si2–O4", "group": "O(O)", "length_ang": 1.704, "bond_order": 0.65, "charge": -0.56, "hydrogen_bonds_accepted": 1, "angle_from_the_leaving_atom": 76}, {"atoms": "Si2–H11", "group": "H", "length_ang": 1.468, "bond_order": 0.9, "charge": -0.17, "angle_from_the_leaving_atom": 60}, {"atoms": "Si2–H12", "group": "H", "length_ang": 1.473, "bond_order": 0.88, "charge": -0.19, "angle_from_the_leaving_atom": 88}]}], "net_reaction": {"about": "That bond's reaction with the neutral reagent, between separate molecules in the continuum with no explicit water, each at 1 mol/L but for water, which is pure. The path's own products may differ from these, as by taking up water. Against eight measured equilibria, ωB97M-V's net reactions are 28 kJ/mol (109%) too favourable for the four in which HF replaces a borate's OH, and 6 (47%) off on average for the rest.", "smiles": "OO + O[SiH2][AsH2] >> O + O[SiH2]O[AsH2]", "free_energy_at_25_C_kJ_per_mol": {"ωB97M-V": -388.3, "PBE0-D3(BJ)": -366.6, "r²SCAN-D4": -374.9, "LC-ωPBE-D3(BJ)": -379.4, "CCSD(T)": -392.7, "ωB97M-V in C-PCM": -381.3}, "energy_without_thermal_terms_by_ωB97M-V_kJ_per_mol": -403.8}, "starts_in_the_search": 6918, "series": ["SiH₂(OH) bound to a dopant, in which what changes is the group that leaves", "SiH₂(OH)–AsH₂ with each etchant"], "structures_ang": {"the separate cluster": ["O -0.643 0.157 1.534", "Si -0.761 0.339 -0.118", "As 1.219 -0.132 -1.340", "H -0.331 -0.695 1.877", "H -1.839 -0.531 -0.658", "H -1.136 1.759 -0.305", "H 2.106 0.590 -0.330", "H 1.386 -1.488 -0.660"], "the reactants' complex": ["O -1.038 -0.367 0.269", "Si -2.205 -1.358 0.789", "As -1.426 -3.296 1.954", "O -0.379 0.057 -2.167", "O -0.999 1.326 -2.472", "N 1.546 -0.831 0.821", "O 0.696 2.876 -1.019", "O 2.260 0.555 -1.580", "O -0.474 2.002 1.309", "H -0.410 1.975 -1.994", "H -3.137 -0.676 1.738", "H -3.042 -1.879 -0.335", "H -0.439 -2.499 2.804", "H -0.379 -3.623 0.892", "H -0.694 -0.138 -1.208", "H 0.496 -0.698 0.660", "H 1.830 -0.377 1.694", "H 2.046 -0.399 0.019", "H 1.769 -1.829 0.876", "H 0.316 2.632 -0.137", "H 1.447 2.262 -1.142", "H 1.375 0.315 -1.951", "H 2.905 0.374 -2.281", "H -1.290 2.485 1.508", "H -0.771 1.112 0.954"], "saddle 1": ["O 1.024 0.529 1.559", "Si 1.906 1.502 0.518", "As 0.816 2.849 -1.127", "O 1.452 -0.108 -1.125", "O 2.140 -1.379 -0.969", "N -0.749 -0.848 -2.059", "O -2.198 -1.289 0.511", "O -1.684 1.150 1.631", "O 0.355 -2.093 0.988", "H 0.838 -0.403 1.296", "H 2.228 2.601 1.498", "H 3.255 1.005 0.159", "H -0.331 1.902 -1.440", "H 0.010 3.619 -0.084", "H -0.615 -1.945 0.853", "H 1.601 -1.819 -0.270", "H -0.632 -1.708 -2.600", "H 0.346 -0.448 -1.594", "H -1.166 -0.145 -2.675", "H -2.138 -0.397 0.940", "H -2.982 -1.717 0.886", "H -1.802 1.851 0.972", "H -0.708 1.011 1.668", "H 0.439 -2.681 1.754", "H -1.406 -1.038 -1.289"], "intermediate 1": ["O 0.782 0.433 1.133", "Si 1.568 1.295 -0.098", "As 1.453 3.368 1.353", "O 1.432 -0.071 -1.337", "O 2.144 -1.299 -0.998", "N -1.034 -0.811 -2.257", "O -2.361 -1.332 0.201", "O -1.870 1.001 1.492", "O 0.159 -2.269 0.632", "H 0.625 -0.525 0.975", "H 0.800 2.023 -1.161", "H 3.056 1.221 -0.120", "H 2.602 3.039 2.310", "H 2.357 4.203 0.440", "H -0.809 -2.097 0.531", "H 1.472 -1.795 -0.473", "H -1.457 -0.058 -2.810", "H -0.070 -0.514 -1.926", "H -1.633 -1.016 -1.428", "H -2.323 -0.493 0.730", "H -3.224 -1.737 0.378", "H -2.082 1.062 2.436", "H -0.888 0.886 1.452", "H 0.258 -2.865 1.388", "H -0.959 -1.650 -2.842"], "saddle 2": ["O -1.361 0.723 -1.892", "Si -1.023 -0.950 -1.609", "As -0.125 -3.256 -0.795", "O -1.467 -0.983 0.054", "O -2.412 0.261 0.523", "N 2.246 0.208 0.429", "O 0.678 2.151 -0.885", "O -0.584 2.115 1.566", "O 0.330 -0.946 2.134", "H -2.075 1.031 -1.302", "H -2.020 -1.618 -2.487", "H 0.329 -0.858 -2.243", "H 1.104 -2.774 -0.028", "H -0.862 -3.682 0.472", "H 1.588 -0.227 1.123", "H -1.737 0.851 0.941", "H 1.744 0.952 -0.108", "H 2.580 -0.515 -0.218", "H 3.050 0.617 0.917", "H -0.058 1.694 -1.379", "H 0.986 2.879 -1.445", "H -1.071 2.931 1.754", "H -0.101 2.294 0.726", "H 0.600 -1.854 2.339", "H -0.338 -1.044 1.413"], "the products' complex": ["O 0.310 -0.161 1.187", "Si 1.690 -0.071 2.000", "As 3.137 1.889 0.021", "O -1.074 2.045 0.753", "O 2.555 1.311 1.671", "N 0.232 -0.510 -1.495", "O -1.649 -2.704 -1.341", "O -1.451 -2.118 1.323", "O -1.037 2.041 -1.977", "H -0.564 1.203 0.966", "H 2.577 -1.230 1.673", "H 1.490 -0.026 3.476", "H 1.763 1.959 -0.650", "H 3.403 0.498 -0.573", "H -1.945 1.927 1.159", "H 1.136 -0.680 -1.943", "H 0.353 -0.386 -0.443", "H -0.407 -1.312 -1.653", "H -0.192 0.361 -1.870", "H -1.675 -2.526 -0.365", "H -2.537 -2.486 -1.660", "H -0.786 -1.363 1.324", "H -2.251 -1.756 1.731", "H -1.942 1.992 -2.320", "H -1.137 2.102 -0.992"], "intermediate 2": ["O 1.237 0.612 1.882", "Si 2.333 0.667 0.652", "As -0.828 3.132 -1.552", "O 2.014 -0.501 -0.521", "O 2.366 -1.810 0.007", "N -0.481 -0.302 -2.002", "O -2.052 -1.379 0.103", "O -1.498 1.032 1.140", "O 0.095 -2.890 0.782", "H 1.378 0.012 2.633", "H 2.103 1.918 -0.085", "H 3.698 0.461 1.168", "H -0.204 3.749 -0.296", "H -2.224 3.648 -1.183", "H -0.721 -2.368 0.573", "H 1.469 -2.190 0.277", "H -1.172 -0.836 -1.438", "H 0.469 -0.515 -1.652", "H -0.560 -0.535 -2.996", "H -2.969 -1.664 0.230", "H -1.959 -0.492 0.552", "H -0.594 0.895 1.493", "H -1.351 1.595 0.336", "H 0.108 -2.965 1.748", "H -0.658 0.725 -1.852"], "saddle 3": ["O 1.347 0.487 1.938", "Si 1.454 1.229 0.448", "As 0.530 2.793 -2.383", "O 1.488 -0.003 -0.728", "O 2.238 -1.153 -0.230", "N -1.051 -0.380 -1.944", "O -2.029 -1.280 0.541", "O -1.244 0.009 2.783", "O 0.234 -2.818 0.281", "H 2.046 -0.127 2.214", "H 0.182 1.959 0.395", "H 2.702 2.011 0.404", "H 0.364 4.078 -1.563", "H 1.295 3.528 -3.495", "H -0.611 -2.319 0.406", "H 1.493 -1.793 -0.011", "H -1.594 -0.635 -1.089", "H -0.044 -0.414 -1.694", "H -1.258 -1.035 -2.705", "H -2.877 -1.726 0.691", "H -1.835 -0.767 1.370", "H -0.301 0.189 2.563", "H -1.637 0.881 2.939", "H 0.371 -3.298 1.112", "H -1.263 0.582 -2.245"]}, "run_times": ["search by a learned potential (OrbMol-v2) plus a model of solvation (25 atoms): 978 s on 32 vCPUs (AMD EPYC).", "convergence of saddles, with the descents to their ends, by B3LYP-D4 in C-PCM water, in PySCF, 4 runs (25 atoms): 280 to 2,460 s each on 8 vCPUs (AMD EPYC, Intel Xeon).", "relaxation of the lowest candidates by B3LYP-D4 in C-PCM water, in PySCF, 5 runs (25 atoms): 45 to 673 s each on 8 vCPUs (AMD EPYC, Intel Xeon).", "vibrations by B3LYP-D4 in C-PCM water, in PySCF, 9 runs (17 to 25 atoms): 131 to 1,160 s each on 16 vCPUs (AMD EPYC, Intel Xeon).", "def2-TZVPD single points in PySCF, in four functionals in SMD water, and in ωB97M-V also in C-PCM and a vacuum, 13 runs (3 to 25 atoms): 18 to 1,138 s each on 4 vCPUs (AMD EPYC, Intel Xeon).", "search by a learned potential (OrbMol-v2) plus a model of solvation, 4 runs (3 to 9 atoms): 10 to 171 s each on 4 vCPUs (AMD EPYC).", "relaxation of the lowest candidates by B3LYP-D4 in C-PCM water, in PySCF, 9 runs (3 to 17 atoms): 17 to 203 s each on 4 vCPUs (AMD EPYC, Intel Xeon).", "vibrations by B3LYP-D4 in C-PCM water, in PySCF, 4 runs (3 to 9 atoms): 7 to 95 s each on 4 vCPUs (AMD EPYC, Intel Xeon).", "search by a learned potential (OrbMol-v2) plus a model of solvation, 2 runs (17 atoms): 282 to 508 s each on 16 vCPUs (AMD EPYC)."]}